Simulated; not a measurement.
{"formula": "SrTeO4", "space_group": "C2/c", "property": "electric field gradients and quadrupole couplings", "method": {"name": "r²SCAN", "program": "dft", "known_error": "In our tests on 74 crystals, 83 quadrupole couplings of various elements lay typically 10% from the measured ones, and within 25% four times in five, though small ones can be far off."}, "notes": ["The gradients are for atoms at rest. Vzz is the tensor's principal value of largest size. A coupling is the size of eQVzz/h, for the isotope's tabulated quadrupole moment Q (Stone, IAEA, INDC(NDS)-0833, 2021). A site's number counts its element's sites in the structure's order.", "Spin–orbit coupling is left out, which can move the gradients at and beside Te. In our tests it moved some heavy elements' by next to nothing, and Bi's in Bi₂Se₃ by over half.", "The remaining notes are on the crystal's structure and ground state.", "The gap in r²SCAN is typically 20 to 30% too narrow, by our tests."], "caution": "Some of these results are doubtful; see the notes after them.", "structure": {"cell": {"a": 7.354, "b": 11.377, "c": 4.992, "beta": 124.59}, "sites": [["Sr", "4e", 0, 0.1489, 0.25], ["Te", "4e", 0, 0.587, 0.25], ["O", "8f", 0.1561, 0.3039, 0.6868], ["O", "8f", 0.1932, 0.4603, 0.2066]], "relaxed_in": "r²SCAN", "starting_structure": "a calculated one from the Alexandria database"}, "values": {"sites": {"Sr": {"Vzz_1e21_V_per_m2": -10.7, "asymmetry": 0.33, "isotope": "87Sr", "quadrupole_coupling_size_MHz": 78.6, "highest_NQR_line_MHz": 13.0}, "Te": {"Vzz_1e21_V_per_m2": -9.54, "asymmetry": 0.58}, "O1": {"Vzz_1e21_V_per_m2": 14.5, "asymmetry": 0.26, "Vzz_axis": "towards a neighbouring Te", "isotope": "17O", "quadrupole_coupling_size_MHz": 8.95, "highest_NQR_line_MHz": 2.65}, "O2": {"Vzz_1e21_V_per_m2": -11.5, "asymmetry": 0.87, "Vzz_axis": "at 89° to its shortest bond (to Te)", "isotope": "17O", "quadrupole_coupling_size_MHz": 7.13, "highest_NQR_line_MHz": 1.93}}}, "ground_state": {"method": "r²SCAN", "program": "dft", "energy_above_hull_meV_per_atom": 80, "magnetic_order": "none"}, "notes_on_the_results": {"notes": ["By Löwdin's projections, O1's p orbital along the axis of Vzz holds 1.43 electrons, and the two across it 1.80 each on average; O2's p orbital along the axis of Vzz holds 1.86 electrons, and the two across it 1.57 each on average. These counts move charge from anions to cations, so they compare only between sites with like neighbours, and to about 0.03 electron. In our tests such counts followed large changes of a gradient, but not always those of about 10%.", "Where the asymmetry is near 1, Vzz's sign and axis say little.", "The remaining notes are on the crystal's structure and ground state.", "The crystal lies 80 meV per atom above another structure of this formula, a measured one (COD 2020520) in space group Pbcn."]}, "run_times": {"this_property": ["r²SCAN single point with electric field gradients (12 atoms, 240 k-points): 18 s on 4 vCPUs (Intel Xeon).", "r²SCAN single point (12 atoms, 240 k-points): 58 s on 4 vCPUs (Intel Xeon).", "Together these used 5.1 vCPU-minutes."]}}